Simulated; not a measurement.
{"formula": "La4CoGa", "space_group": "C2/c", "property": "relaxed structure and formation energy", "method": {"name": "r²SCAN", "program": "dft", "known_error": "On magnetic metals in our tests, it missed measured formation enthalpies by 0.08 eV per atom and volumes by 2% on average. Its competing phases and elements may have used any of our builds. Put on one zero, their energies agreed within 0.13 meV per atom in nine of ten, but about one magnetic run in fifty ended in another state."}, "notes": ["A learned potential took the relaxation's first steps, and DFT finished it. No distortion of lower symmetry was looked for, except any that an order of spins or orbitals brings, so the crystal may be unstable against one.", "The hull is built from a list of measured and predicted phases of these elements, in the same method. Most of those were relaxed by a learned potential and then loosely by DFT, which in a few left the potential's cell as it was.", "In our tests the cohesive energies of 22 transition metals missed by 0.4 eV per atom on average, and a compound carries its elements' errors in proportion.", "The states at the Fermi level are averaged over about 0.1 eV.", "A label such as La1 counts that element's sites, in the structure's order.", "The formation energy is relative to double hcp La, ferromagnetic fcc Co (lower in r²SCAN than its usual form) and α-Ga.", "Our list of phases has no other structure of this formula, so none was compared.", "r²SCAN puts the magnetic metals Cr, Fe and Co too low in energy beside many of their compounds, so one that has been made can seem unstable, most of all where that element is among its competing phases. In our tests, the formation energies of CoSb, Co₂P, Zr₂Co, HfCo₂, FeGe, FeSi and Cr₃Si lay about 0.1 to 0.2 eV per atom above measured ones, but those of Pt's alloys with Cr or Fe (CrPt₃, FePt, FePt₃ and Fe₃Pt) lay about as far below.", "r²SCAN can give a metal moments that are too large, or that the real one lacks, and can choose the wrong order."], "values": {"formation_energy_eV_per_atom": -0.223, "energy_above_hull_meV_per_atom": 57, "cohesive_energy_eV_per_atom": 4.1, "band_gap_eV": 0.0, "states_at_fermi_level_per_eV_per_atom": 0.9, "unenhanced_sommerfeld_coefficient_mJ_per_K2_per_mol_of_atoms": 2.12, "density_g_per_cm3": 6.45, "volume_Å3_per_atom": 29.35, "magnetic_order": "ferromagnetic", "kind_of_order_is_decided_in_this_method": true, "net_moment_μB_per_formula_unit": 0.79, "dimensions_of_bonding": 3, "is_polar": false, "nearest_neighbours_Å": {"La–Co": 2.66, "La–Ga": 3.15}, "neighbours": {"La1": "2 Ga at 3.15 and 3.27 Å, 2 Co at 3.15 and 3.35 Å and 8 La at 3.51 to 3.94 Å", "La2": "2 Co at 2.66 and 2.89 Å (70° apart), 2 Ga at 3.24 and 3.31 Å and 8 La at 3.52 to 3.94 Å", "Co": "8 La at 2.66 to 3.35 Å and 2 Co at 3.18 Å", "Ga": "8 La at 3.15 to 3.31 Å"}, "lowest_mixture_of_other_formulas": [{"formula": "La8CoGa3", "space_group": "P6_3mc", "share_of_atoms": 0.667, "formation_energy_eV_per_atom": -0.391, "structure_is_by_analogy": true}, {"formula": "La4Co", "space_group": "I4_1/amd", "share_of_atoms": 0.185, "formation_energy_eV_per_atom": -0.05, "structure_is_from": "Alexandria"}, {"formula": "LaCo", "space_group": "P6_3/mmc", "share_of_atoms": 0.148, "formation_energy_eV_per_atom": -0.07, "structure_is_from": "our own calculations"}], "energy_above_that_mixture_meV_per_atom": 57}, "structure": {"cell": {"a": 8.966, "b": 14.313, "c": 6.35, "beta": 120.17}, "sites": [["La", "8f", 0.1202, 0.187, 0.0847], ["La", "8f", 0.2298, 0.4385, 0.3292], ["Co", "4e", 0, 0.0086, 0.25], ["Ga", "4e", 0, 0.6243, 0.25]], "relaxed_in": "r²SCAN", "before_relaxation": {"source": "a calculated one from the Alexandria database", "space_group": "C2/c", "cell": {"a": 8.895, "b": 14.288, "c": 6.222, "beta": 119.02}, "sites": [["La", "8f", 0.1205, 0.1884, 0.0835], ["La", "8f", 0.2294, 0.436, 0.3322], ["Co", "4e", 0, 0.0076, 0.25], ["Ga", "4e", 0, 0.6227, 0.25]]}}, "notes_on_the_results": {"notes": ["The relaxed crystal is itself among the listed phases, one from Alexandria."]}, "run_times": {"relaxation_and_ground_state": ["The learned potential PET-OMat, first guess at the structure, which DFT may not use (12 atoms): 8 s on 4 vCPUs (AMD EPYC).", "r²SCAN single point, 2 runs (12 atoms, spin-polarised): 45 s (36 k-points) and 5.6 min (288 k-points) on 4 vCPUs (Intel Xeon).", "r²SCAN single point (12 atoms, 384 k-points, spin-polarised): 95 s on 16 vCPUs (AMD EPYC).", "r²SCAN relaxation (12 atoms, 120 k-points, spin-polarised, 7 steps): 7 s on one H100 GPU.", "r²SCAN single point, 18 runs: from 6 s (12 atoms, 150 k-points, light settings) to 8.4 min (48 atoms, 96 k-points, spin-polarised) on 16 vCPUs (AMD EPYC), summing to 28 min.", "r²SCAN relaxation, 2 runs (spin-polarised, 6 steps): 2.5 min (24 atoms, 64 k-points) and 7.8 min (48 atoms, 32 k-points) on 16 vCPUs (AMD EPYC).", "r²SCAN single point with band energies (12 atoms, 384 k-points, bands at 209 k-points, spin-polarised): 2.5 min on 16 vCPUs (AMD EPYC).", "Together these used 12 vCPU-hours and 7 s of an H100."]}}